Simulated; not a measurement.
{"formula": "SrPtSi", "space_group": "P2_13", "property": "Seebeck coefficient against doping and temperature", "of": {"carriers": "electrons"}, "method": {"name": "Boltzmann equation at a constant relaxation time, on HSE06's bands with spin–orbit coupling, as our own script fitted them to its levels and r²SCAN's", "program": "The DFT code and BoltzTraP2 26.3.1", "known_error": "In our tests on five undoped semimetals at 300 K, it had the wrong sign in two, and missed the measured coefficients by 8 to 79 μV/K, while it gave another, Fe₂VAl, a false gap of about 1 eV. In later tests with the DFT code on ScAs and WSi₂, whose bands overlap by over 1 eV, it had the right signs, and missed their small coefficients by up to 7 μV/K. Our only test on a doped crystal whose bands overlap by over 0.1 eV in r²SCAN was Cu₃SbSe₄, which is really a semiconductor, and there it missed measured coefficients by up to 370 μV/K."}, "notes": ["Each mass is that of one parabolic band with as many electrons and the same conductivity or Seebeck coefficient. Those are of the electrons alone, and count the undoped crystal's own among them.", "While one sign of carrier conducts, the coefficient depends on how the relaxation time changes with energy, and not on its length. The second set of values has scattering in proportion to the density of states, which in doped crystals missed measurements by more, nearly always falling short, and sometimes had the wrong sign. Among undoped semimetals it had the measured sign in CoSi, NbP, NbAs, TaAs and ScAs, but on r²SCAN's bands not in Fe₂VAl.", "Doping only moves the Fermi level in the static crystal's bands, which is crude at 10²¹ per cm³. Phonon drag and polarons are left out, and whether the crystal can be so doped or so heated isn't calculated."], "caution": "Some of these results are doubtful; see the notes after them.", "structure": {"cell": {"a": 6.51}, "sites": [["Sr", "4a", 0.1184, 0.1184, 0.1184], ["Pt", "4a", 0.8385, 0.8385, 0.8385], ["Si", "4a", 0.409, 0.409, 0.409]], "relaxed_in": "r²SCAN", "starting_structure": "a calculated one from the Materials Project"}, "values": {"net_doping_per_cm3": [1e+18, 1e+19, 1e+20, 1e+21], "seebeck_coefficient_microvolt_per_K": {"300 K": [6, 6, 6, 6], "600 K": [13, 13, 13, 12], "900 K": [20, 20, 19, 18]}, "seebeck_coefficient_with_scattering_by_density_of_states_microvolt_per_K": {"300 K": [-2, -2, -1, 3], "600 K": [-1, -1, -1, 7], "900 K": [0, 0, 1, 10]}, "conductivity_over_relaxation_time_1e18_per_ohm_m_s": {"300 K": [150, 150, 150, 130], "600 K": [150, 150, 150, 130], "900 K": [150, 150, 150, 130]}, "undoped_seebeck_coefficient_microvolt_per_K": {"300 K": 6, "600 K": 13, "900 K": 20}, "undoped_seebeck_coefficient_with_scattering_by_density_of_states_microvolt_per_K": {"300 K": -2, "600 K": -1, "900 K": 0}, "undoped_conductivity_over_relaxation_time_1e18_per_ohm_m_s": {"300 K": 150, "600 K": 150, "900 K": 150}, "undoped_carriers_of_each_sign_per_cm3": {"300 K": 1.1e+21, "600 K": 1.1e+21, "900 K": 1.1e+21}, "fermi_level_above_the_conduction_band_bottom_eV": {"300 K": [0.53, 0.54, 0.55, 0.7], "600 K": [0.54, 0.54, 0.55, 0.7], "900 K": [0.54, 0.54, 0.56, 0.7]}, "conductivity_mass_in_electron_masses": {"300 K": [0.52, 0.52, 0.52, 0.57], "600 K": [0.53, 0.53, 0.53, 0.59], "900 K": [0.54, 0.54, 0.55, 0.61]}, "seebeck_mass_in_electron_masses": {"300 K": [0.54, 0.54, 0.52, 0.36], "600 K": [0.51, 0.51, 0.5, 0.37], "900 K": [0.48, 0.48, 0.47, 0.38]}, "overlap_of_these_bands_eV": 1.29}, "ground_state": {"method": "r²SCAN", "program": "dft", "energy_above_hull_meV_per_atom": 0, "magnetic_order": "none"}, "notes_on_the_results": {"notes": ["The bands are r²SCAN's, corrected by a fit to HSE06's own levels at 46 k-points. Near the edges the fit misses a point that is left out of it by about 11 meV, on average.", "The bands have an overlap of 1.29 eV, against an overlap of 1.19 eV in r²SCAN with spin–orbit coupling. A narrow gap or an overlap can change much with the method, and these results with it.", "Within 0.3 eV of their bottom, the conduction bands have minima at Γ (one valley) and at a point near k = (0.1, 0.1, 0) (one valley, with one spin). Here k is in the reciprocal axes of the conventional cell. Valleys with a barrier of under 15 meV between them count as one. Where the coupling parts the spins, a valley that is named for a point may lie beside it.", "BoltzTraP2 interpolated the bands from 565 k-points that symmetry leaves distinct, and misses further points in and around the overlap by about 4 meV.", "If the real crystal has a gap, even HSE06 may leave it too narrow or closed, since the structure was relaxed without one, which can move the bonds that set it.", "The undoped crystal's own electrons and holes change the coefficient by 10 μV/K or more up to 10²¹ per cm³ at 300 K, up to 10²¹ at 600 K and up to 10²¹ at 900 K, and the second set's often at heavier doping and lower temperature too. Those values, of which some even have their sign reversed, hang on the overlap, and on giving electrons and holes the same relaxation time.", "The undoped values hang on the overlap, and the coefficient above all on the assumption that electrons and holes have the same relaxation time. At 300 and 600 K the two sets disagree even in its sign, so the bands alone don't settle it.", "No doping that was calculated gives the coefficient the carriers' own sign, so they have no power factor."]}, "run_times": {"this_property": ["r²SCAN+SOC single point with band energies, 11 runs (12 atoms, 250 k-points): from 19 s (bands at 4 k-points) to 82 s (bands at 84 k-points) on 16 vCPUs (AMD EPYC), summing to 9.6 min.", "Gaussian-process model of a hybrid's correction to the bands, 4 runs: 1 to 2 s each on 4 vCPUs (Intel Xeon), summing to 7 s.", "HSE06+SOC single point with band energies, 4 runs (12 atoms, 3×3×3 k-mesh, light settings): from 5.7 min (bands at 9 k-points) to 8.3 min (bands at 12 k-points) on 32 vCPUs (AMD EPYC), summing to 28 min.", "BoltzTraP2, band interpolation and Boltzmann transport (12 atoms, 22 bands, 565 irreducible k-points): 10 s on 4 vCPUs (Intel Xeon).", "BoltzTraP2, band interpolation and search for valleys (12 atoms, 22 bands, 565 irreducible k-points): 7 s on 4 vCPUs (Intel Xeon).", "Together these used 17 vCPU-hours."]}}